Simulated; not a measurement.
{"formula": "Ag2ZnAlF7", "space_group": "Imma", "property": "effective masses", "method": {"name": "r²SCAN without spin–orbit coupling or phonons, as the bare bands' conductivity masses, averaged over each edge's carriers at 300 K", "program": "The DFT code and BoltzTraP2 26.3.1"}, "notes": ["A carrier's mass is the harmonic mean over directions.", "The distance to the next band is the least at one k-point, among the states within 0.1 eV of the edge.", "A density-of-states mass gives the effective density of states at 300 K, and can lie under the conductivity mass where a band isn't parabolic.", "Values are capped at 50 mₑ. A heavier mass is only rough, and the interpolation's noise can make it far too light.", "Coordinates of k are in the reciprocal axes of the conventional cell.", "The remaining notes are on the crystal's structure and ground state.", "r²SCAN puts Cu's and Ag's filled d levels too high, so such a compound's gap is typically 1 to 2 eV too narrow, and can close."], "caution": "Some of these results are doubtful; see the notes after them.", "structure": {"cell": {"a": 7.205, "b": 10.118, "c": 7.61}, "sites": [["Ag", "4a", 0, 0, 0], ["Ag", "4c", 0.25, 0.25, 0.25], ["Zn", "4d", 0.25, 0.25, 0.75], ["Al", "4b", 0, 0, 0.5], ["F", "4e", 0, 0.25, 0.8641], ["F", "8h", 0, 0.0868, 0.2894], ["F", "16j", 0.18, 0.1105, 0.5719]], "relaxed_in": "r²SCAN", "starting_structure": "a calculated one from the Materials Cloud three-dimensional crystals database, as copied in the data set Massive Atomic Diversity"}, "values": {"electron_mass_mₑ": 0.54, "electron_masses_by_direction_mₑ": {"along a": 0.53, "along b": 0.55, "along c": 0.55}, "electron_density_of_states_mass_mₑ": 0.54, "effective_density_of_conduction_states_at_300_K_per_cm3": 9.9e+18, "conduction_bottom_at": "Γ", "distance_to_the_next_conduction_band_eV": 3.29, "hole_mass_mₑ": 27, "hole_masses_by_direction_mₑ": {"along b": 16, "along a": 23, "along c": "over 50"}, "hole_density_of_states_mass_mₑ": 21, "effective_density_of_valence_states_at_300_K_per_cm3": 2.4e+21, "valence_top_at": "zone-boundary point k = (0.5, 0, 0.5)", "distance_to_the_next_valence_band_eV": 0.0}, "ground_state": {"method": "r²SCAN", "program": "dft", "energy_above_hull_meV_per_atom": 1, "magnetic_order": "none"}, "notes_on_the_results": {"notes": ["Holes, whose edge lies at the zone-boundary point k = (0.5, 0, 0.5): 15.9 mₑ along b, 22.7 along a and 160 along c, with a harmonic mean of 26.6. Their density-of-states mass, with all bands and valleys, is 21.1 mₑ. At the edge's own wavevector, the next band lies 0.08 eV lower. Among the states within 0.1 eV of the edge, that vertical distance falls to zero.", "The gap of these bands, 2.26 eV, is well under HSE06's with spin–orbit coupling, 3.81, so their edges may be other states than the real ones, or have other shapes."], "on_the_method": {"known_error": "We have no test on bands as narrow as its holes', whose masses depend strongly on the functional, and whose real carriers often hop as small polarons."}}, "run_times": {"this_property": ["r²SCAN single point with band energies, 5 runs (22 atoms, 45 k-points): from 9 s (bands at 38 k-points) to 27 s (bands at 320 k-points) on 16 vCPUs (AMD EPYC), summing to 86 s.", "BoltzTraP2, band interpolation and Boltzmann transport (22 atoms, 6 bands, 215 irreducible k-points): 5 s on 4 vCPUs (AMD EPYC).", "Together these used 23 vCPU-minutes."]}}